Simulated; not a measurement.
{"formula": "Cs2AgAcCl6", "space_group": "Fm-3m", "property": "band gap", "method": {"name": "HSE06, without phonons or spin–orbit coupling, but for the values that name the coupling", "program": "dft"}, "notes": ["HSE06's band edges were sought on its k-mesh, at points where the ground state's bands lie at or near their edges, and where its own levels pointed to a narrower gap. So a place that symmetry doesn't fix is usually taken from those bands, and is only rough.", "The change that spin–orbit coupling makes to the gap is from HSE06 made self-consistent with it.", "Coordinates of k are in the reciprocal axes of the conventional cell."], "structure": {"cell": {"a": 11.05}, "sites": [["Cs", "8c", 0.25, 0.25, 0.25], ["Ag", "4a", 0, 0, 0], ["Ac", "4b", 0.5, 0.5, 0.5], ["Cl", "24e", 0.2434, 0, 0]], "relaxed_in": "r²SCAN+rVV10", "starting_structure": "a guess, made by putting other elements into another crystal's structure, and relaxing or resizing it with learned potentials"}, "values": {"band_gap_eV": 4.82, "gap_type": "indirect", "valence_top_at": "L", "conduction_bottom_at": "Γ", "least_direct_gap_eV": 5.41, "least_direct_gap_at": "near k = (0.15, 0, 0)", "band_gap_with_spin_orbit_eV": 4.71, "least_direct_gap_with_spin_orbit_eV": 5.37}, "ground_state": {"method": "r²SCAN+rVV10", "program": "dft", "energy_above_hull_meV_per_atom": 62, "band_gap_eV": 3.9, "band_gap_with_spin_orbit_eV": 3.81, "magnetic_order": "none"}, "notes_on_the_results": {"on_the_method": {"known_error": "In our tests on ten ionic halides to which it gave 4 to 6 eV, HSE06 was 1.1 to 2.6 eV narrower than the measured band gap."}}, "run_times": {"this_property": ["HSE06 single point with band energies, 2 runs (10 atoms, 16 k-points): 15 s (bands at 3 k-points) and 20 s (bands at 2 k-points) on 16 vCPUs.", "HSE06+SOC single point with band energies (10 atoms, 16 k-points, bands at 2 k-points): 3.8 min on 32 vCPUs (Intel Xeon).", "Together these used 2.2 vCPU-hours."]}}